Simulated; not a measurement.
{"material": "amorphous Hf₈₄Zr₁₆ oxide", "family": "amorphous high-κ oxides", "design": {"base": "Hf", "second": "Zr", "second_percent": 16, "third": null, "third_percent": 0, "fourth": null, "fourth_percent": 0, "nitrogen": 0}, "nominal_atomic_percent": {"Hf": 28.0, "O": 66.67, "Zr": 5.33}, "method": "The learned potential PET-MAD-S 1.6 cooled 6 melts of about 100 atoms (starting temperature 4200 to 4400 K) at 93 to 97 K/ps, with its pressure corrected to DFT's, to 45% of their starting temperature, and then to 300 K in a few ps. r²SCAN+rVV10 then relaxed each glass's atoms and volume at 0 K. Springs kept the hot anions from pairing. So fast a quench leaves more disorder than a real glass has, and the composition may really crystallise or unmix. VASP then calculated the cells in r²SCAN+rVV10 at one k-point, without spin. A cell counts as relaxed if no force is over 0.15 eV/Å. A learned potential proposes how the ions follow a strain or a field, and directions in which it slides are pinned. That can leave one cell's modulus a fifth too high. The moduli are Voigt's averages, an upper bound. Neighbours are counted within 1.32 times the cation's usual distance to its three nearest anions, and their means are over the cations. The mean bond length averages each kind of bond's median. The formation energy is from the elements' crystals and molecules, whose runs had their own cutoff and k-meshes, with no correction. The electrons' responses are plain r²SCAN's. The spectrum is of independent electrons on a finer mesh, with the empty bands raised by HSE06's shift. Tauc's line is fitted where α is 30,000 to 200,000 per cm, and no gap is given where it ends well below the cells' lowest transitions. The index is at 633 nm, from ε∞ in a finite field, with that spectrum's dispersion.", "check_against_measurements": {"summary": "Against measurements on dense films and bulk glasses of oxides and oxynitrides, this method's mean error, and its root-mean-square error in a change, were: density 1% low and 5% (45 cases); Young's modulus 18% low and 21% (29 cases); index 1% high and 3% (34 cases); dielectric constant κ 3% low and 37% (76 cases); Tauc gap 13% low and 23% (31 cases, and 1 with no value). Over amorphous materials of all sorts, they were 1% high and 2% for 50 bond lengths, and 1% high and 13% for 53 coordination numbers. No formation energy or thermal conductivity was compared.", "properties": {"density": {"bar": "met", "least_change_taken_as_resolved": "12%"}, "Young's modulus": {"bar": "missed, with an error in a change of 21% (23% among films), against a bar of 11% and 64% for predicting no change", "least_change_taken_as_resolved": "26%"}, "refractive index": {"bar": "missed, with an error in a change of 4.1% among films, against a bar of 3.5% and 19% for predicting no change", "least_change_taken_as_resolved": "7%"}, "dielectric constant κ": {"bar": "missed, with an error in a change of 37% (45% among films), against a bar of 15% and 90% for predicting no change", "least_change_taken_as_resolved": "57%"}, "Tauc gap": {"bar": "missed, with an error in a change of 23%, against a bar of 9% and 39% for predicting no change", "least_change_taken_as_resolved": "26%"}, "mean bond length": {"bar": "missed, with an error in a change of 2.7% among films, against a bar of 2% and 22% for predicting no change", "least_change_taken_as_resolved": "4%"}, "mean coordination number": {"bar": "missed, with an error in a change of 13% (15% among films), against a bar of 10% and 69% for predicting no change", "least_change_taken_as_resolved": "17%"}}}, "density_g_per_cm3": {"mean": 8.853, "standard_error": 0.108, "cells": 6}, "youngs_modulus_gpa": {"mean": 149.079, "standard_error": 3.589, "cells": 6}, "refractive_index": {"mean": 2.11, "standard_error": 0.012, "cells": 4}, "static_dielectric_constant": {"mean": 19.136, "standard_error": 1.068, "cells": 4}, "tauc_gap_ev": {"mean": 5.299, "standard_error": 0.071, "cells": 4}, "mean_coordination": {"mean": 6.52, "standard_error": 0.076, "cells": 6}, "mean_bond_length_angstrom": {"mean": 2.111, "standard_error": 0.006, "cells": 6}, "formation_energy_ev_per_atom": {"mean": -3.713, "standard_error": 0.006, "cells": 6}, "reuss_lower_bound_on_youngs_modulus_gpa": 131.617, "neighbours": {"Hf": {"O": {"number": 6.506, "median_distance_angstrom": 2.107}}, "O": {"Hf": {"number": 2.732, "median_distance_angstrom": 2.107}, "Zr": {"number": 0.528, "median_distance_angstrom": 2.131}}, "Zr": {"O": {"number": 6.594, "median_distance_angstrom": 2.131}}}, "spectrum": {"note": "Near and below the gap it includes the defect states that so fast a quench leaves.", "photon_energy_ev": [4.3, 4.8, 5.3, 5.8, 6.3, 6.8, 7.3, 7.8, 8.3], "epsilon_2": [0.0, 0.0, 0.041, 0.36, 1.241, 2.651, 4.164, 5.153, 5.592]}, "notes_on_the_results": {"remarks": ["HSE06's highest filled and lowest empty levels at Γ, which may be a defect's, lie 5.06, 5.02, 5.07, 5.34 eV apart in the cells. It puts the six levels on each side of the gap 1.12 eV further apart, on average, than r²SCAN does.", "Tauc's line is fitted to the cells' mean r²SCAN spectrum of independent electrons, raised by that much, where α is 30,000 to 200,000 cm⁻¹. α first reaches 10,000 cm⁻¹ at 5.50 eV and 100,000 cm⁻¹ at 6.15 eV.", "The cells' own indices are 2.083, 2.130, 2.095, 2.130, and those cells' mean density is 8.817 g/cm³."]}, "run_times": ["melt and quench on the learned potential PET-MAD-S 1.6 (with VASP's single points, to correct its pressure), 6 runs (99 to 102 atoms): 6,706 to 7,341 s each on 4 vCPUs (AMD EPYC).", "r²SCAN+rVV10 relaxation in VASP, 6 runs (99 to 102 atoms): 318 to 1,533 s each on 16 vCPUs (AMD EPYC).", "r²SCAN response to a field in VASP, 4 runs (99 to 102 atoms): 930 to 1,986 s each on 16 vCPUs (AMD EPYC, Intel Xeon).", "r²SCAN+rVV10 force constants in VASP, 4 runs (99 to 102 atoms): 448 to 720 s each on 16 vCPUs (AMD EPYC).", "r²SCAN+rVV10 elastic constants in VASP, 6 runs (99 to 102 atoms): 886 to 2,136 s each on 16 vCPUs (AMD EPYC, Intel Xeon).", "HSE06 levels in VASP, 4 runs (99 to 102 atoms): 185 to 259 s each on 16 vCPUs (AMD EPYC).", "r²SCAN optical spectrum in VASP, 4 runs (99 to 102 atoms): 508 to 580 s each on 16 vCPUs (AMD EPYC, Intel Xeon)."]}